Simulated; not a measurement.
{"formula": "CaNiIrGe2", "space_group": "I-4m2", "property": "Mössbauer parameters", "of": {"nucleus": "193Ir"}, "method": {"name": "r²SCAN", "program": "dft", "known_error": "These runs use the DFT code's usual PAW data, as the ground state did."}, "notes": ["The hyperfine field rests on the calculated magnetic order, leaves out its orbital and dipolar parts, which can be as large, and isn't given as a value. It has hardly been tested at this nucleus, and may be several times off.", "Spin–orbit coupling is left out, which can move the gradients at and beside Ir. In our tests it moved some heavy elements' by next to nothing, and Bi's in Bi₂Se₃ by over half.", "The gradients are those of the magnetic state, whose order, uneven filling of the orbitals or slight distortion can give a site a gradient or an asymmetry that the structure's symmetry forbids."], "caution": "The crystal's structure or ground state is in some doubt; see the notes after the results.", "structure": {"cell": {"a": 4.061, "c": 10.439}, "sites": [["Ca", "2a", 0, 0, 0], ["Ni", "2c", 0, 0.5, 0.25], ["Ir", "2d", 0, 0.5, 0.75], ["Ge", "4e", 0, 0, 0.3752]], "relaxed_in": "r²SCAN", "starting_structure": "a calculated one from the Open Quantum Materials Database"}, "values": {"sites": {"Ir": {"isomer_shift_mm_per_s": -0.1, "quadrupole_splitting_mm_per_s": -1.18, "Vzz_1e21_V_per_m2": -7.68, "asymmetry": 0, "Vzz_axis": "along c", "contact_hyperfine_field_T": null}}}, "ground_state": {"method": "r²SCAN", "program": "dft", "energy_above_hull_meV_per_atom": 28, "magnetic_order": "ferromagnetic"}, "notes_on_the_results": {"notes": ["The parameters are for atoms at rest. Velocities are for the γ ray of 73 keV. The splitting has the sign of eQVzz, for the ground level's tabulated quadrupole moment Q of +751 mb (Stone, IAEA, INDC(NDS)-0833, 2021).", "At Ir the calculation gives a contact hyperfine field of +32.7 T, counted as positive along the crystal's net spin moment.", "By Löwdin's projections in the DFT code, Ir's d orbitals hold 8.14 electrons, and dxy + dx²−y² − (dxz + dyz)/2 − dz² is −0.11, with z along the axis of Vzz. These counts move charge from anions to cations, so they compare only between sites with like neighbours, and to about 0.03 electron. A positive imbalance makes Vzz more positive, but uneven p orbitals, which aren't counted, often outweigh it.", "The isomer shift is against Ir metal, from the density at the nucleus by a straight line that is fitted to the measured shifts of 7 sites. So few sites make the known error itself unsure, and five of them are complex ions, which we calculated in salts of our own choice.", "The remaining notes are on the crystal's structure and ground state.", "DFT often gives a metal weak moments that the real one lacks, so this one's may not be real."]}, "run_times": {"this_property": ["r²SCAN single point with electric field gradients (5 atoms, 4,608 k-points, spin-polarised): 2.5 min on 4 vCPUs (Intel Xeon).", "r²SCAN single point with electric field gradients on a coarser k-mesh as a check (5 atoms, 2,048 k-points, spin-polarised): 2.3 min on 4 vCPUs (Intel Xeon).", "r²SCAN single point (5 atoms, 1,152 k-points, spin-polarised): 67 s on 4 vCPUs (AMD EPYC).", "Together these used 24 vCPU-minutes."]}}